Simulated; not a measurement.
{"formula": "BaSrRh2N2", "space_group": "P-4m2", "property": "plasma frequency and Fermi velocity", "method": {"name": "r²SCAN", "program": "The DFT code and BoltzTraP2 26.3.1", "known_error": "In our tests on 28 metals, its plasma frequencies missed the measured ones by 13% in the median and were mostly too high, most of all in the magnets Fe and FeSn, at 1.7 and 2.6 times the measured."}, "notes": ["BoltzTraP2 interpolated the bands from 175 irreducible k-points. The sums over the Fermi surface are at 300 K, without spin–orbit coupling. The plasma frequency is Drude's, unscreened. All electrons are taken to have one mean free path λ, which isn't calculated. Correlations that make electrons heavier are left out."], "values": {"plasma_frequency_eV": 4.92, "rms_fermi_velocity_1e5_m_per_s": 7.13, "resistivity_times_mean_free_path_1e-16_ohm_m2": 14.9, "lowest_plasma_frequency_eV": 1.41, "highest_plasma_frequency_eV": 5.94, "resistivity_times_mean_free_path_along_best_axis_1e-16_ohm_m2": 10.3, "resistivity_times_mean_free_path_along_worst_axis_1e-16_ohm_m2": 128}, "structure": {"cell": {"a": 3.781, "c": 8.177}, "sites": [["Ba", "1a", 0, 0, 0], ["Sr", "1d", 0, 0, 0.5], ["Rh", "2f", 0.5, 0.5, 0.2664], ["N", "2g", 0, 0.5, 0.2654]], "relaxed_in": "r²SCAN", "starting_structure": "a calculated one from the Open Quantum Materials Database"}, "ground_state": {"method": "r²SCAN", "program": "dft", "energy_above_hull_meV_per_atom": 15, "magnetic_order": "none"}, "notes_on_the_results": {"notes": ["The plasma frequency is 5.94 eV in the ab plane and 1.41 along c, with a root mean square of 4.92. On their own k-mesh, these sums have 0.35 states per eV and atom at the Fermi level.", "The resistivity times λ is 10.3 × 10⁻¹⁶ Ω m² in the ab plane and 128 along c, with a harmonic mean of 14.9."]}, "run_times": {"this_property": ["r²SCAN single point with band energies, 2 runs (6 atoms, 384 k-points): 19 s (bands at 72 k-points) and 24 s (bands at 175 k-points) on 4 vCPUs (AMD EPYC).", "r²SCAN single point with band energies (6 atoms, 384 k-points, bands at 320 k-points): 11 s on 16 vCPUs (AMD EPYC).", "BoltzTraP2, band interpolation and Boltzmann transport, 2 runs (6 atoms, 6 bands): 8 s (72 irreducible k-points) and 9 s (175 irreducible k-points) on 4 vCPUs (AMD EPYC).", "Together these used 6.9 vCPU-minutes."]}}